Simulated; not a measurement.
{"formula": "Ba3O", "space_group": "Cmme", "property": "surface energy and work function", "of": {"face": "(0 2 1)", "termination": "Ba, with Ba at 0.48 Å and Ba at 1.49 Å beneath it as cut"}, "method": {"name": "r²SCAN+rVV10 on a slab", "program": "dft", "known_error": "In our r²SCAN tests on four faces of Fe and Ni, work functions were 0.25 to 1.0 eV too low, and Fe's mean surface energy matched measurement; other magnets' are untested."}, "notes": ["The slab was started in the crystal's magnetic order, and no other was tried at the face.", "The surface stress is rough: in our test on one face of a metal, it went from 0.8 to 1.9 N/m with the mesh and the thickness.", "The cut breaks 12.9 Ba–Ba (4.62 to 4.91 Å) bonds per nm², for the two new faces together.", "The slab is bare and stoichiometric. A learned potential (PET-OMat) chose its cut and starting positions, from which r²SCAN+rVV10 relaxed it, with its middle held. A reconstruction may have been missed, and no other thickness was tried.", "The remaining notes are on the crystal's structure and ground state.", "r²SCAN+rVV10 can give a metal moments that are too large, or that the real one lacks, and can choose the wrong order."], "caution": "Some of these results are doubtful; see the notes after them.", "structure": {"cell": {"a": 6.363, "b": 20.355, "c": 6.657}, "sites": [["Ba", "4g", 0, 0.25, 0.2515], ["Ba", "8m", 0, 0.067, 0.7995], ["O", "4a", 0.25, 0, 0]], "relaxed_in": "r²SCAN+rVV10", "starting_structure": "a calculated one, made by putting other elements into a structure from the Materials Project or the Crystallography Open Database and relaxing it with the learned potential PET-OMat", "slab": {"atoms": 16, "thickness_A": 11.1, "surface_cell": {"a": 6.36, "b": 12.57, "gamma": 104.7}}}, "values": {"surface_energy_J_per_m2": 0.31, "work_function_eV": 2.47, "tensile_surface_stress_averaged_over_directions_N_per_m": 0.3, "outer_atoms_move_out_from_slab_middle_A": {"Ba": 0.02}}, "ground_state": {"method": "r²SCAN+rVV10", "program": "dft", "energy_above_hull_meV_per_atom": 37, "magnetic_order": "ferromagnetic", "kind_of_order_is_decided_in_this_method": false}, "notes_on_the_results": {"notes": ["The atoms of so soft a crystal can stay where the learned potential left them, with forces under the limit, so the outer atoms' moves are unsure.", "The remaining notes are on the crystal's structure and ground state.", "The magnetic order is undecided, since a rougher run with opposed spins, which are slight within the atomic spheres, ended near or below parallel spins and wasn't followed up."]}, "run_times": {"this_property": ["The learned potential PET-OMat, first guess at the structure, which DFT may not use (8 atoms): 7 s on 4 vCPUs (Intel Xeon).", "The learned potential PET-OMat, screening and relaxations of candidate slabs, 3 runs (at most 96 atoms): from 46 s (1 face) to 1.8 min (13 faces) on 16 vCPUs, summing to 3.6 min.", "r²SCAN+rVV10 relaxation in a fixed cell, 5 runs (spin-polarised, cell with vacuum): from 71 s (16 atoms, 36 k-points, 7 steps) to 4.4 min (16 atoms, 18 k-points, 6 steps) on 16 vCPUs (AMD EPYC), summing to 14 min.", "r²SCAN+rVV10 single point, 8 runs (spin-polarised): from 68 s to 5.7 min (both of those: 16 atoms, 81 k-points, cell with vacuum) on 16 vCPUs (AMD EPYC), summing to 22 min.", "Together these used 10 vCPU-hours.", "These runs were for 4 cuts of its faces together."]}}